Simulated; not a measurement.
{"formula": "CaBi2PtO6", "space_group": "R3", "property": "band gap under pressure", "method": {"name": "r²SCAN, from cells of slightly less and more volume with the shape and atoms relaxed, at 0 K", "program": "dft", "known_error": "In our tests of r²SCAN on nine mostly stiff crystals without moments, the gap's dE/d ln V was on average 1.0 eV from the measured one and its dE/dP 7 meV per GPa, though a soft crystal's error per GPa can be many times that."}, "notes": ["The slopes leave out spin–orbit coupling, which can change them.", "The remaining notes are on the crystal's structure and ground state.", "In our tests on compounds of Rh, Ir, Pd, Pt or Au with oxygen or a halogen, the gap in r²SCAN was typically 30 to 50% narrower than HSE06's, which may itself be too wide.", "With spin–orbit coupling a gap in r²SCAN is usually too narrow, so it needn't be nearer the real one than the gap without."], "caution": "Some of these results are doubtful; see the notes after them.", "values": {"gap_slope_with_pressure_meV_per_GPa": null, "gap_slope_with_log_volume_eV": null, "least_direct_gap_slope_with_log_volume_eV": -0.82, "hydrostatic_bulk_modulus_GPa": 93.6}, "structure": {"cell": {"a": 5.812, "c": 14.551}, "sites": [["Ca", "3a", 0, 0, 0], ["Bi", "3a", 0, 0, 0.2181], ["Bi", "3a", 0, 0, 0.7251], ["Pt", "3a", 0, 0, 0.5145], ["O", "9b", 0.0073, 0.412, 0.7774], ["O", "9b", 0.0473, 0.7636, 0.6014]], "relaxed_in": "r²SCAN", "starting_structure": "a calculated one from the Alexandria database"}, "ground_state": {"method": "r²SCAN", "program": "dft", "energy_above_hull_meV_per_atom": 60, "band_gap_eV": 1.8, "band_gap_with_spin_orbit_eV": 1.61, "magnetic_order": "none"}, "notes_on_the_results": {"notes": ["With 2% less and more volume (steps of 0.02 in ln V), and the shape and atoms relaxed, the pressure changes by +2.01 and −1.74 GPa, which is a bulk modulus of 93.6 GPa. Each 1% of volume changes a by 0.19% and c by 0.62%.", "The r²SCAN gap changes by +2 meV when squeezed and by +7 meV when stretched. Those make no single slope. The squeezed side alone gives a dE/d ln V of −0.11 eV and the stretched side 0.35, and neither counts as a result.", "The least direct gap changes by +20 meV when squeezed and by −13 meV when stretched, so its dE/d ln V is −0.82 eV and its dE/dP is 8.7 meV per GPa.", "In this method a strain lowers the structure's energy, so it is mechanically unstable, and these results are for it with its symmetry kept.", "A slope of under 1 eV in the volume is within the method's error, so even its sign is unsure."]}, "run_times": {"this_property": ["r²SCAN relaxation in a fixed cell, 5 runs (10 atoms, 320 k-points): from 11 s (4 steps) to 19 s (6 steps) on 16 vCPUs (AMD EPYC), summing to 71 s.", "r²SCAN single point with band energies, 3 runs (10 atoms, 4×4×4 k-mesh, bands at 44 k-points): 10 to 11 s each on 4 vCPUs (AMD EPYC), summing to 32 s.", "Together these used 21 vCPU-minutes."]}}